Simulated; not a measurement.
{"material": "bilayer HfSe₂", "family": "van der Waals bilayers", "design": {"layer": "HfSe2"}, "joint": "bilayer HfSe₂", "method": "Two layers in vacuum, at 0 K, with their atoms and lattice relaxed in r²SCAN+rVV10 (PAW, 500 eV, and 700 eV for the lattice). They are also pressed up to 1.2 Å closer and relaxed again, and the lower minimum is kept. Stiffnesses are those between the layers' centres of mass, with each plane of atoms free to move as a whole, and that for shear is the mean of two directions. The parted layers keep the joint's lattice. Where a crystal has two unlike gaps that alternate, only one is calculated. Band gaps are found on a k-mesh, where any spin–orbit shift is r²SCAN's, and any shift to HSE06 is interpolated from a mesh that may be coarser. Energies and forces have no spin–orbit coupling or dipole correction. No other stacking, magnetic order or charge-density wave is sought.", "check_against_measurements": {"summary": "Against the shear modes of few-layer graphene, hBN and 18 stacks of chalcogenides, measured by Raman scattering or pump and probe, the mean shear stiffness was 38% off in a change between two of them, and it met the check's bar only without Bi₂Te₃ (Zhao et al., 2014), which had been set aside beforehand. It was too low in every case, and by 26 to 62% in the tellurides, among them MnBi₂Te₄ (Bartram et al., 2022), the only magnet or ternary, and one crystal's softer direction was threefold off (Froehlicher et al., 2017). Against breathing modes the normal stiffness was too low in 17 of 20 crystals, and most of its error is from Bi₂Te₃ and MnBi₂Te₄, whose measurements others contradict. The gap was 0.15 Å wider on average than 26 bulk crystals' (Crystallography Open Database), or 0.08 Å without the four whose outermost atoms are pnictogens. The work of separation missed its bar, and at 0.19 J/m² off in a change did no better than predicting none.", "properties": {"shear stiffness": {"bar": "met", "least_change_taken_as_resolved": "40%"}, "normal stiffness": {"bar": "missed, with an error in a change of 76% on all 20 crystals, against a bar of 28%, and 104% for predicting no change", "least_change_taken_as_resolved": "80%"}, "gap between the layers": {"bar": "missed, with an error in a change of 0.33 Å, against a bar of 0.15, and 0.64 for predicting no change", "least_change_taken_as_resolved": "0.35 Å"}}, "failed": {"work of separation": "an error in a change of 0.19 J/m², against a bar of 0.10 and 0.19 for predicting no change"}}, "start": "The layers began as they lie in a library's structure of the crystal, which a learned potential had relaxed. Their gap began at 3.37 Å. Once relaxed, they were pressed 1.2 Å closer and relaxed again, which led to the same energy, within 0.002 J/m².", "spins": "The calculation has no spin polarisation.", "k_mesh": [17, 17], "values": {"normal_stiffness_GPa_per_nm": 57.9, "breathing_mode_per_cm": 26.7, "breathing_mode_share_of_rigid_motion": 1.0, "shear_stiffness_GPa_per_nm": 17.0, "shear_modes_per_cm": [14.5, 14.5], "gap_between_outermost_nuclei_angstrom": 3.109, "nearest_atoms": "Se–Se", "nearest_distance_angstrom": 3.79, "work_of_separation_J_per_m2": 0.284, "rigid_pull_angstrom_and_J_per_m2": [[-0.3595, 0.057], [-0.1795, 0.0117], [0.0005, 0.0], [0.1805, 0.0081], [0.3605, 0.0267], [0.5405, 0.0502], [0.7205, 0.075], [0.9005, 0.099], [1.0805, 0.1212]], "one_layer_as_it_lies_in_the_joint": {"method": "HSE06 plus r²SCAN's spin–orbit shift", "band_gap_eV": 1.17}, "bilayer": {"method": "HSE06 plus r²SCAN's spin–orbit shift", "band_gap_eV": 1.1}}, "structure_before_relaxing": {"lattice_angstrom": [[3.7914, 0.0, 0.0], [-1.8957, 3.2834, 0.0], [0.0, 0.0, 25.92]], "symbols": ["Hf", "Se", "Se", "Hf", "Se", "Se"], "positions_angstrom": [[0.0, 0.0, 9.712], [1.896, 1.094, 8.151], [0.0, 2.189, 11.273], [0.0, 0.0, 16.208], [1.896, 1.094, 14.647], [0.0, 2.189, 17.769]], "layer": [0, 0, 0, 1, 1, 1]}, "structure": {"lattice_angstrom": [[3.7541, 0.0, 0.0], [-1.8771, 3.2512, 0.0], [0.0, 0.0, 25.92]], "symbols": ["Hf", "Se", "Se", "Hf", "Se", "Se"], "positions_angstrom": [[0.0, 0.0, 9.848], [1.877, 1.084, 8.29], [0.0, 2.167, 11.405], [0.0, 0.0, 16.071], [1.877, 1.084, 14.514], [0.0, 2.167, 17.629]], "layer": [0, 0, 0, 1, 1, 1]}, "run_times": ["r²SCAN+rVV10 relaxation of the lattice in the DFT code, 2 runs (6 atoms): 97 to 190 s each on 4 vCPUs (Intel Xeon).", "r²SCAN+rVV10 relaxation, 3 runs (3 to 6 atoms): 13 to 22 s each on 4 vCPUs (Intel Xeon).", "r²SCAN+rVV10 single points, 6 runs (6 atoms): 111 to 583 s each on 4 vCPUs (Intel Xeon).", "r²SCAN+rVV10 band edges, 4 runs (3 to 6 atoms): 3 to 9 s each on 16 vCPUs (AMD EPYC, Intel Xeon).", "r²SCAN spin–orbit band edges, 2 runs (3 to 6 atoms): 14 to 48 s each on 16 vCPUs (AMD EPYC, Intel Xeon).", "HSE06 band edges, 2 runs (3 to 6 atoms): 10 to 17 s each on 16 vCPUs (AMD EPYC)."]}